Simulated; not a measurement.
{"formula": "Co2Ni4Ga2C", "space_group": "P4/mmm", "property": "electric field gradients and quadrupole couplings", "method": {"name": "r²SCAN", "program": "our DFT code", "known_error": "In our tests on 74 crystals, none a known magnet or with a U, 83 quadrupole couplings lay typically 10% from the measured ones, but small ones can be far off, and in four salts with nearly degenerate d orbitals Fe's Mössbauer splittings were mostly 1.6 to 3 times too large."}, "notes": ["The gradients are for atoms at rest. Vzz is the tensor's principal value of largest size. A coupling is the size of eQVzz/h, for the isotope's tabulated quadrupole moment Q (Stone, IAEA, INDC(NDS)-0833, 2021). A site's number counts its element's sites in the structure's order.", "The gradients are those of the magnetic state, whose order, uneven filling of the orbitals or slight distortion can give a site a gradient or an asymmetry that the structure's symmetry forbids. Where it makes a site's atoms differ, the largest is given. An NQR line leaves out the hyperfine field of that order, which would split it.", "The remaining notes are on the crystal's structure and ground state.", "r²SCAN puts the magnetic metals Cr, Fe and Co too low in energy beside many of their compounds, so one that has been made can seem unstable, most of all where that element is among its competing phases.", "r²SCAN can give a metal moments that are too large, or that the real one lacks, and can choose the wrong order."], "caution": "Some of these results are doubtful; see the notes after them.", "values": {"sites": {"Co": {"Vzz_1e21_V_per_m2": 0.73, "asymmetry": 0.85, "isotope": "59Co", "quadrupole_coupling_size_MHz": 7.43, "highest_NQR_line_MHz": 1.47}, "Ni1": {"Vzz_1e21_V_per_m2": -3.96, "asymmetry": 0.3, "isotope": "61Ni", "quadrupole_coupling_size_MHz": 15.5, "highest_NQR_line_MHz": 7.88}, "Ni2": {"Vzz_1e21_V_per_m2": -0.72, "asymmetry": 0.33, "isotope": "61Ni", "quadrupole_coupling_size_MHz": 2.81, "highest_NQR_line_MHz": 1.43}, "Ga": {"Vzz_1e21_V_per_m2": -0.54, "asymmetry": 0.53, "Vzz_axis": "along c", "isotope": "69Ga", "quadrupole_coupling_size_MHz": 2.24, "highest_NQR_line_MHz": 1.17}, "C": {"Vzz_1e21_V_per_m2": 0.72, "asymmetry": 0.07}}}, "structure": {"cell": {"a": 3.674, "c": 7.075}, "sites": [["Co", "2e", 0, 0.5, 0.5], ["Ni", "2f", 0, 0.5, 0], ["Ni", "2g", 0, 0, 0.237], ["Ga", "2h", 0.5, 0.5, 0.2382], ["C", "1b", 0, 0, 0.5]], "relaxed_in": "r²SCAN", "starting_structure": "a calculated one, made by putting other elements into a structure from the Materials Project or the Crystallography Open Database and relaxing it with the learned potential PET-OMat"}, "ground_state": {"method": "r²SCAN", "program": "our DFT code", "energy_above_hull_meV_per_atom": 76, "magnetic_order": "antiferromagnetic"}, "notes_on_the_results": {"notes": ["By Löwdin's projections, Ga's p orbital along the axis of Vzz holds 0.84 electrons, and the two across it 0.85 each on average. These counts move charge from anions to cations, so they compare only between sites with like neighbours, and to about 0.03 electron. In our tests an imbalance of under 0.2 electron followed the gradient poorly.", "The gradient at Ni1 and Ni2 is less sure than the known error says. In our repeats of gradients over 0.3 × 10²¹ V/m² that passed our other checks, our DFT code's and VASP's sizes differed by over a quarter at 17 of 48 sites of Ni and 12 of 44 of Ir, against 4% of all others.", "At Co, Ni1, Ni2 and C, a coarser mesh of k-points may change the gradient by up to a quarter, or by 0.04 × 10²¹ V/m² where it is small.", "Where the asymmetry is near 1, Vzz's sign and axis say little."]}, "run_times": {"this_property": ["Our DFT code, r²SCAN single point with electric field gradients, 2 runs (18 atoms, spin-polarised): 60 s (480 k-points) and 99 s (972 k-points) on 16 vCPUs (AMD EPYC).", "Our DFT code, r²SCAN single point (18 atoms, 490 k-points, spin-polarised): 69 s on 16 vCPUs (AMD EPYC).", "Together these used 61 vCPU-minutes."]}}